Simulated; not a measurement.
{"film": "amorphous TiO₂", "guest": "Ti", "charge": "+4", "method": "Plane-wave PAW DFT in our DFT code, at Γ, in fixed periodic cells with one added atom of the guest. Many starts were proposed by a learned potential, and r²SCAN found every structure here, with a cutoff of 330 eV, coarse grids and a held total spin. Energies are single points at those structures, with a free spin and the program's search for lower electronic states, in r²SCAN, r²SCAN+rVV10 and PBEsol at 570 eV, and in HSE06 and DD-PBE0 at 510 eV. (The cutoffs are smooth, and the program's warnings quote their upper ends, 10% higher.) Another method may prefer another site, spin or path than r²SCAN's. DD-PBE0 is PBE0 with 1/ε∞ of exact exchange, here 0.18. A full shell with a wide gap was tested for a magnetic state only in r²SCAN. There is no spin–orbit coupling, and no thermal or zero-point term. A cell's highest filled and lowest empty Kohn–Sham levels are given where they lie at the guest, shifted for its images, which can put them outside the gap.", "cells": "The film is modelled by 6 periodic cells, with no surface, which were chosen from 8 for a low energy and a wide gap. First the learned potential PET-MAD-S 1.6 quenched them from the melt at a median rate of about 50 K/ps, with springs to keep hot anions from pairing. r²SCAN, in an earlier build of our DFT code, then aged each by keeping whichever of over 100 local disturbances lowered it, and r²SCAN+rVV10 relaxed it to zero stress. This record uses 3 of them.", "check_against_measurements": "This film and charge haven't been checked. In the method's main check, which it missed, singly charged ions' barriers in SiO₂ and As₂Se₃ were about a quarter too low. Six looser comparisons were from 56% too low to 31% too high, and four disputed or doubtful measurements were missed by factors of 2 to 9.", "known_errors": "Cells' barriers scatter by a median 21% of their mean. A missed chain leaves a barrier too high, and a missed site too low. Searched twice as hard from another seed, 11 barriers under 2.8 eV moved by a mean of 7% (37% at worst). Higher ones are usually too high: 11 moved by a mean of 12% (39% at worst), mostly downwards. The RPA, at r²SCAN's structures, differed from 113 full shells' barriers by a mean of 4%, and VASP's r²SCAN from 14 barriers by 1%. In cells four times as large, 9 barriers at charge +1 moved by a mean of 1.4%, and 3 other saddles weren't found again. Real films have rarer and deeper traps, and other defects, than a few small cells do.", "film_alone": {"atoms_in_a_cell": {"O": 72, "Ti": 36}, "density_g_per_cm3": 3.83, "r²SCAN_permittivity_at_Γ_as_a_median_of_three_cells": {"static": 33.0, "optical": 5.44}, "gap_at_Γ_eV": {"r²SCAN": 3.01, "r²SCAN+rVV10": 3.01, "PBEsol": 2.63, "HSE06": 4.2, "DD-PBE0": 4.3}}, "definitions": "A cell's barrier is the highest top on the lowest chain of hops found that takes the guest from its lowest site to a site at least 10 Å away, and counts from the lowest site. The search, in r²SCAN, pulled the guest from the low sites in many directions, ran elastic bands between some of them, converged the saddles that mattered, and relaxed to both sides of each. The other methods were run only at the first site and r²SCAN's one or two highest tops, so they can miss their own highest. It's that atom's own barrier, with no field and no other defect. The charge is the whole cell's, and the barrier has no correction for its images. The film's strain energy is that of its atoms as they stand, with the guest taken away, over the untouched film. Its lasting change compares the last site with the first, each emptied and relaxed. Two of the film's atoms count as bonded up to 0.33 Å over their covalent radii's sum, unless both are Si, Ge, B or P and they share two or more N, O or C neighbours. A bond is listed as broken or made only if their distance also changes by over 0.5 Å, and a metal's contacts with metals, Si or Ge aren't listed.", "this_charge's_mean_energy_over_the_stablest_at_mid-gap_eV": {"r²SCAN": 0.0, "HSE06": 0.0}, "mean_barrier_eV": {"r²SCAN": 2.85, "r²SCAN+rVV10": 2.85, "PBEsol": 2.6, "HSE06": 2.78, "DD-PBE0": 2.78}, "methods_spread_percent_of_r²SCAN's": 9, "methods_agree_on_the_cells'_order": true, "rates": {"about": "log₁₀ of the rate a second of such a move, from each method's mean barrier, with an assumed prefactor of 10¹³ a second, no field, and the film and the charge unchanged. An error of 0.2 eV is 1.5 powers of ten at 400 °C.", "100 °C": {"r²SCAN": -25.5, "r²SCAN+rVV10": -25.5, "PBEsol": -22.1, "HSE06": -24.5, "DD-PBE0": -24.5, "r²SCAN's_slowest_and_fastest_cells": [-31.3, -20.8]}, "400 °C": {"r²SCAN": -8.3, "r²SCAN+rVV10": -8.3, "PBEsol": -6.5, "HSE06": -7.8, "DD-PBE0": -7.8, "r²SCAN's_slowest_and_fastest_cells": [-11.6, -5.7]}}, "by_cell": {"cell 1": {"search": "6 paths that a learned potential proposed, 587 pulls and 18 bands met 253 sites and 58 converged saddles, in 22,255 force calls, of which the last 4,937 gained little or nothing.", "barrier_eV": {"r²SCAN": 2.5, "r²SCAN+rVV10": 2.5, "PBEsol": 2.33, "HSE06": 2.6, "DD-PBE0": 2.54, "RPA on r²SCAN's orbitals, at Γ only, with a screening cutoff of 400 eV": 2.22}, "r²SCAN": {"lowest_site": {"film's_bonds_changed": {"broken": {"Ti–O": 6}, "made": {"Ti–O": 5}}, "neighbours_Å": "O 1.82, O 1.85, O 1.90, O 1.94, O 2.04", "guest's_Bader_charge_e": 2.35, "cell's_moment_μB": 0, "film's_strain_energy_eV": 6.71, "atoms_within_3.6_Å_of_the_guest_xyz": "O -1.51 -0.09 -1.01; O 1.56 -0.55 -0.83; O 0.17 0.10 1.89; O 0.28 1.91 0.16; O -0.38 -2.00 0.18; Ti 0.53 2.34 1.92; Ti -1.73 -2.26 -1.32; Ti 1.10 -2.94 -0.61; O -2.75 -0.30 1.77; O 1.13 1.31 -2.82; O -0.02 -2.52 -2.20; O 2.62 -0.92 1.98; Ti -1.48 0.09 3.09; Ti 2.33 0.01 -2.54; Ti 3.44 -0.74 0.27; Ti -2.39 0.52 -2.62"}, "highest_top": {"distance_from_the_lowest_site_Å": 5.7, "film's_bonds_changed_since_then": {"broken": {"Ti–O": 13}, "made": {"Ti–O": 13}}, "neighbours_Å": "O 1.78, O 1.89, O 1.93, O 2.02, O 2.15, O 2.39", "guest's_Bader_charge_e": 2.3, "cell's_moment_μB": 0, "film's_strain_energy_eV": 8.4, "atoms_within_3.6_Å_of_the_guest_xyz": "O 0.68 -0.51 1.56; O 0.26 1.87 0.06; O -0.56 -1.83 -0.26; O -0.66 0.21 -1.90; O 1.95 -0.42 -0.80; O -2.33 -0.05 0.53; Ti 0.75 -2.38 1.14; Ti -0.56 2.07 -1.88; Ti 1.39 2.10 1.65; Ti -0.93 -1.64 -2.52; Ti -2.66 -1.81 0.13; O -2.16 2.26 -0.79; O 2.89 1.44 0.83; O 1.20 2.04 -2.46; O -0.11 1.95 2.83; O 0.86 -2.23 -2.48"}, "hops": [{"top_eV": 2.26, "top_is": "the highest point of a pull or a band, as no saddle converged", "neighbours_at_the_top_Å": "O 1.77, O 1.78, O 1.92, O 2.04, O 2.14, O 2.63", "next_site_eV": 0.69, "neighbours_there_Å": "O 1.82, O 1.93, O 1.97, O 1.99, O 2.03, O 2.04", "guest_moves_Å": 2.6, "film's_largest_move_Å": 3.5, "lesser_sites_passed": 9}, {"top_eV": 2.21, "neighbours_at_the_top_Å": "O 1.74, O 1.90, O 2.01, O 2.03, O 2.22, O 2.67, O 2.68", "next_site_eV": 0.0, "neighbours_there_Å": "O 1.80, O 1.83, O 1.90, O 1.96, O 2.06", "guest_moves_Å": 3.6, "film's_largest_move_Å": 0.7, "lesser_sites_passed": 3}, {"top_eV": 1.73, "neighbours_at_the_top_Å": "O 1.76, O 1.86, O 1.89, O 2.05, O 2.67", "next_site_eV": 0.46, "neighbours_there_Å": "O 1.83, O 1.84, O 1.89, O 1.95, O 2.05", "guest_moves_Å": 3.6, "film's_largest_move_Å": 1.2, "lesser_sites_passed": 2}, {"top_eV": 2.5, "neighbours_at_the_top_Å": "O 1.78, O 1.89, O 1.93, O 2.02, O 2.15, O 2.39", "next_site_eV": 0.34, "neighbours_there_Å": "O 1.80, O 1.96, O 2.02, O 2.03, O 2.04, O 2.35, O 2.50", "guest_moves_Å": 4.7, "film's_largest_move_Å": 0.9, "lesser_sites_passed": 11}, {"top_eV": 1.97, "neighbours_at_the_top_Å": "O 1.79, O 1.85, O 1.88, O 1.97, O 2.71", "next_site_eV": 0.57, "neighbours_there_Å": "O 1.84, O 1.94, O 1.95, O 2.01, O 2.14, O 2.14", "guest_moves_Å": 3.3, "film's_largest_move_Å": 1.5, "lesser_sites_passed": 3}, {"top_eV": 2.23, "neighbours_at_the_top_Å": "O 1.81, O 1.93, O 1.94, O 1.94, O 2.11", "next_site_eV": 1.13, "neighbours_there_Å": "O 1.83, O 1.87, O 1.95, O 1.97, O 2.14, O 2.40", "guest_moves_Å": 3.7, "film's_largest_move_Å": 1.6, "lesser_sites_passed": 5}], "film's_bonds_changed_at_the_end": {"broken": {"Ti–O": 8}, "made": {"Ti–O": 9}}, "lasting_change_in_the_film_eV": -0.9}}, "cell 2": {"search": "7 paths that a learned potential proposed, 189 pulls and 14 bands met 136 sites and 22 converged saddles, in 9,975 force calls, of which the last 4,333 gained little or nothing.", "barrier_eV": {"r²SCAN": 2.77, "r²SCAN+rVV10": 2.74, "PBEsol": 2.56, "HSE06": 2.81, "DD-PBE0": 2.78}, "r²SCAN": {"lowest_site": {"film's_bonds_changed": "none", "neighbours_Å": "O 1.86, O 1.90, O 1.96, O 2.00, O 2.02, O 2.22", "guest's_Bader_charge_e": 2.33, "cell's_moment_μB": 0, "film's_strain_energy_eV": 5.55, "atoms_within_3.6_Å_of_the_guest_xyz": "O 1.23 0.31 -1.37; O -0.96 -0.77 -1.44; O -0.18 0.53 1.88; O -0.71 1.85 -0.24; O 0.49 -1.93 0.31; O 2.06 -0.11 0.80; Ti 2.32 -1.62 -0.45; Ti 0.47 -0.68 -2.84; Ti -0.83 2.58 1.49; O -2.41 -1.06 1.63; Ti 1.62 0.27 2.65; Ti -1.15 2.28 -2.14; O -0.01 1.28 -3.24; O 1.79 -1.96 -2.29; O 2.81 2.07 -0.70"}, "highest_top": {"distance_from_the_lowest_site_Å": 3.0, "film's_bonds_changed_since_then": {"broken": {"Ti–O": 8}, "made": {"Ti–O": 10}}, "neighbours_Å": "O 1.72, O 1.80, O 1.88, O 2.20", "guest's_Bader_charge_e": 2.32, "cell's_moment_μB": 0, "lowest_empty_level": {"over_the_film's_valence_edge_eV": 2.27, "share_on_the_guest": 0.72}, "film's_strain_energy_eV": 7.99, "atoms_within_3.6_Å_of_the_guest_xyz": "O -1.42 -0.79 0.55; O 1.30 -1.24 0.07; O -0.84 1.68 -0.02; O 1.47 1.55 -0.53; O 2.07 -0.32 -2.39; Ti -2.56 1.85 0.55; O 1.30 2.18 2.01; Ti 0.46 3.17 0.57; O 3.17 0.13 0.89; Ti 3.16 -0.75 -0.77; Ti 1.14 -3.21 -0.05; O 0.17 -2.95 1.71"}, "hops": [{"top_eV": 2.1, "top_is": "the highest point of a pull or a band, as no saddle converged", "neighbours_at_the_top_Å": "O 1.78, O 1.80, O 1.89, O 1.98, O 2.74", "next_site_eV": 0.52, "neighbours_there_Å": "O 1.82, O 1.86, O 1.97, O 2.01, O 2.08, O 2.66", "guest_moves_Å": 2.2, "film's_largest_move_Å": 1.1, "lesser_sites_passed": 1}, {"top_eV": 2.77, "neighbours_at_the_top_Å": "O 1.72, O 1.80, O 1.88, O 2.20", "next_site_eV": 0.82, "neighbours_there_Å": "O 1.82, O 1.84, O 1.87, O 1.94, O 2.25, O 2.45", "guest_moves_Å": 3.4, "film's_largest_move_Å": 1.1, "lesser_sites_passed": 4}, {"top_eV": 2.27, "neighbours_at_the_top_Å": "O 1.76, O 1.84, O 1.88, O 2.00, O 2.23", "next_site_eV": 0.06, "neighbours_there_Å": "O 1.73, O 1.99, O 2.07, O 2.11, O 2.11, O 2.16", "guest_moves_Å": 2.9, "film's_largest_move_Å": 1.3, "lesser_sites_passed": 2}, {"top_eV": 1.93, "neighbours_at_the_top_Å": "O 1.89, O 1.91, O 1.92, O 1.99, O 2.19, O 2.30", "next_site_eV": 1.39, "neighbours_there_Å": "O 1.90, O 1.91, O 1.92, O 1.93, O 2.03, O 2.17", "guest_moves_Å": 2.5, "film's_largest_move_Å": 1.0, "lesser_sites_passed": 1}, {"top_eV": 2.31, "top_is": "the highest point of a pull or a band, as no saddle converged", "neighbours_at_the_top_Å": "O 1.79, O 1.88, O 1.92, O 1.97, O 2.19, O 2.43", "next_site_eV": 1.26, "neighbours_there_Å": "O 1.74, O 1.90, O 1.94, O 1.98, O 2.04", "guest_moves_Å": 1.7, "film's_largest_move_Å": 1.3, "lesser_sites_passed": 2}, {"top_eV": 2.69, "neighbours_at_the_top_Å": "O 1.81, O 1.85, O 1.87, O 1.94, O 2.82, O 2.83", "next_site_eV": 1.3, "neighbours_there_Å": "O 1.82, O 1.86, O 1.92, O 2.07, O 2.07, O 2.21", "guest_moves_Å": 2.2, "film's_largest_move_Å": 1.4}], "film's_bonds_changed_at_the_end": {"broken": {"Ti–O": 6}, "made": {"Ti–O": 5}}, "lasting_change_in_the_film_eV": 0.24}}, "cell 3": {"search": "20 paths that a learned potential proposed, 1575 pulls and 39 bands met 689 sites and 167 converged saddles, in 64,647 force calls, of which the last 9,389 gained little or nothing. It had gone on from a lower site that was found after it first ended.", "barrier_eV": {"r²SCAN": 3.28, "r²SCAN+rVV10": 3.32, "PBEsol": 2.89, "HSE06": 2.93, "DD-PBE0": 3.03}, "r²SCAN": {"lowest_site": {"film's_bonds_changed": {"broken": {"Ti–O": 52}, "made": {"Ti–O": 53}}, "neighbours_Å": "O 1.76, O 1.89, O 1.90, O 1.98, O 2.05, O 2.70", "guest's_Bader_charge_e": 2.34, "cell's_moment_μB": 0, "film's_strain_energy_eV": 5.96, "atoms_within_3.6_Å_of_the_guest_xyz": "O 0.89 0.80 -1.28; O 1.53 -0.62 0.93; O -0.65 -1.62 -0.74; O 0.12 1.74 0.94; O -1.87 0.66 -0.52; O -0.48 -1.30 2.32; Ti 1.34 2.49 -0.34; Ti -2.48 -0.94 -1.55; Ti 1.21 -0.84 2.88; Ti -2.92 1.81 0.44; O 1.21 1.08 3.15; Ti 3.08 -1.64 0.60"}, "highest_top": {"distance_from_the_lowest_site_Å": 4.6, "film's_bonds_changed_since_then": {"broken": {"Ti–O": 14}, "made": {"Ti–O": 13}}, "neighbours_Å": "O 1.81, O 1.82, O 1.89, O 2.10, O 2.23, O 2.80", "guest's_Bader_charge_e": 2.31, "cell's_moment_μB": 0, "film's_strain_energy_eV": 8.08, "atoms_within_3.6_Å_of_the_guest_xyz": "O -0.42 -1.34 1.15; O -0.66 0.22 -1.69; O 1.10 1.54 0.01; O 1.83 -1.03 0.15; O -1.44 1.56 0.69; O 1.87 0.21 -2.07; Ti 0.79 1.84 -2.07; Ti 1.73 -1.68 1.93; O 0.22 -2.34 -2.09; Ti -0.25 3.14 0.78; O -0.30 3.09 -1.22; O 2.46 0.38 2.24; Ti -1.94 -2.57 0.95; O -2.36 -2.27 -0.89; Ti -1.01 -1.29 -3.08; Ti 2.84 1.85 0.88; Ti 3.31 -0.77 -1.08; O -3.24 -1.14 0.96"}, "hops": [{"top_eV": 1.37, "neighbours_at_the_top_Å": "O 1.75, O 1.81, O 1.82, O 2.22, O 2.57, O 2.72", "next_site_eV": 0.57, "neighbours_there_Å": "O 1.79, O 1.80, O 1.88, O 1.94, O 2.21", "guest_moves_Å": 1.7, "film's_largest_move_Å": 0.3}, {"top_eV": 2.07, "top_is": "the highest point of a pull or a band, as no saddle converged", "neighbours_at_the_top_Å": "O 1.71, O 1.84, O 1.86, O 1.98, O 2.82", "next_site_eV": 0.21, "neighbours_there_Å": "O 1.81, O 1.83, O 1.89, O 1.94, O 1.94", "guest_moves_Å": 0.3, "film's_largest_move_Å": 0.9, "lesser_sites_passed": 1}, {"top_eV": 3.16, "neighbours_at_the_top_Å": "O 1.88, O 1.92, O 1.94, O 1.96, O 2.00, O 2.21", "next_site_eV": 2.33, "neighbours_there_Å": "O 1.76, O 1.90, O 1.97, O 2.06, O 2.18, O 2.19", "guest_moves_Å": 2.4, "film's_largest_move_Å": 3.1, "lesser_sites_passed": 3}, {"top_eV": 3.28, "neighbours_at_the_top_Å": "O 1.81, O 1.82, O 1.89, O 2.10, O 2.23, O 2.80", "next_site_eV": 0.85, "neighbours_there_Å": "O 1.95, O 1.95, O 1.97, O 2.00, O 2.10, O 2.12, O 2.23", "guest_moves_Å": 4.0, "film's_largest_move_Å": 1.4, "lesser_sites_passed": 4}, {"top_eV": 2.09, "neighbours_at_the_top_Å": "O 1.88, O 1.89, O 1.92, O 1.93, O 2.26, O 2.42, O 2.66", "next_site_eV": 0.56, "neighbours_there_Å": "O 1.82, O 1.91, O 1.92, O 1.92, O 1.95", "guest_moves_Å": 1.7, "film's_largest_move_Å": 0.8}, {"top_eV": 1.56, "top_is": "the highest point of a pull or a band, as no saddle converged", "neighbours_at_the_top_Å": "O 1.84, O 1.87, O 1.89, O 2.01, O 2.14, O 2.79", "next_site_eV": 0.45, "neighbours_there_Å": "O 1.84, O 1.87, O 1.89, O 1.93, O 2.11", "guest_moves_Å": 2.6, "film's_largest_move_Å": 1.5, "lesser_sites_passed": 2}], "film's_bonds_changed_at_the_end": {"broken": {"Ti–O": 13}, "made": {"Ti–O": 8}}, "lasting_change_in_the_film_eV": -0.32}}}, "run_times": ["further relaxations at one charge, in r²SCAN at the searches' cutoff, in our DFT code, 3 runs (109 atoms): 65 to 79 s each on one H100.", "a stretch of the search for hops, in r²SCAN at the searches' cutoff, in our DFT code, 12 runs (109 atoms): 294 to 1,956 s each on one H100.", "searches for saddles and their ends with a learned potential, and not DFT, 8 runs (109 atoms): 410 to 997 s each on one shared H100.", "saddles from proposed paths, in r²SCAN at the searches' cutoff, in our DFT code, 4 runs (109 atoms): 108 to 273 s each on one H100.", "bands that could complete a lower chain, in r²SCAN at the searches' cutoff, in our DFT code, 7 runs (109 atoms): 30 to 60 s each on one H100.", "single points in r²SCAN, with the search for lower states, in our DFT code, 13 runs (108 to 109 atoms): 99 to 704 s each on 8 vCPUs (AMD EPYC 9755).", "single points in r²SCAN, then r²SCAN+rVV10, then PBEsol, with the search for lower states, in our DFT code, 8 runs (109 atoms): 109 to 170 s each on 8 vCPUs (AMD EPYC 9755).", "single points in HSE06, then DD-PBE0, with the search for lower states, in our DFT code, 8 runs (109 atoms): 15 to 28 s each on one H100.", "relaxations of the film with the guest taken out, in r²SCAN at the searches' cutoff, in our DFT code, 4 runs (108 atoms): 175 to 498 s each on 4 vCPUs (AMD EPYC 9755).", "single point with r²SCAN, then the RPA, in our DFT code, 2 runs (109 atoms): 32 to 41 s each on one H100."]}